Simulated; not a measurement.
{"formula": "PdSBrCl", "space_group": "P-1", "property": "spin–orbit splittings at the band edges", "method": {"name": "r²SCAN with spin–orbit coupling", "program": "dft", "known_error": "In our tests on 11 semiconductors with no atom heavier than tellurium, r²SCAN's split-off energies were typically 5% under the measured ones (in Carrier and Wei, arXiv:cond-mat/0403409), while its gaps are usually too narrow, and its spin splittings have had only one test against measurement (Sakano et al., arXiv:1205.3005)."}, "notes": ["The bands, and so the gap, were made self-consistent with spin–orbit coupling, with no atom moved.", "The crystal has an inversion, which with time reversal keeps every level twofold, so no band's spins are split.", "Coordinates of k are in the reciprocal axes of the conventional cell.", "The remaining notes are on the crystal's structure and ground state.", "In our tests on compounds of Rh, Ir, Pd, Pt or Au with oxygen or a halogen, the gap in r²SCAN+rVV10 was typically 30 to 50% narrower than HSE06's, which may itself be too wide."], "values": {"r²SCAN_gap_without_the_coupling_eV": 1.42, "r²SCAN_gap_with_the_coupling_eV": 1.41, "valence_top_at": "zone-boundary point k = (0.5, 0.5, 0.5)", "conduction_bottom_at": "near k = (−0.43, 0.09, 0.08)", "valence_spin_splitting_meV": 0, "valence_spin_splitting_coefficient_α_eV_Å": 0, "conduction_spin_splitting_meV": 0, "conduction_spin_splitting_coefficient_α_eV_Å": 0}, "structure": {"cell": {"a": 4.02, "b": 6.502, "c": 7.931, "alpha": 69.07, "beta": 78.87, "gamma": 78.23}, "sites": [["Pd", "2i", 0.2545, 0.2556, 0.0001], ["S", "2i", 0.1284, 0.4849, 0.1701], ["Br", "2i", 0.1708, 0.7034, 0.5742], ["Cl", "2i", 0.3878, 0.0368, 0.802]], "relaxed_in": "r²SCAN+rVV10", "starting_structure": "a calculated one, made by putting other elements into a structure from the Materials Project or the Crystallography Open Database and relaxing it with the learned potential PET-OMat"}, "ground_state": {"method": "r²SCAN+rVV10", "program": "dft", "energy_above_hull_meV_per_atom": 18, "magnetic_order": "none"}, "notes_on_the_results": {"notes": ["Without the coupling, neither edge is a threefold level that lies clear of the other bands, so no split-off energy is given."]}, "run_times": {"this_property": ["r²SCAN single point (8 atoms, 60 k-points): 6 s on 4 vCPUs (Intel Xeon).", "r²SCAN single point (8 atoms, 216 k-points): 8 s on 16 vCPUs (Intel Xeon).", "r²SCAN single point with band energies (8 atoms, 60 k-points, bands at 201 k-points): 8 s on 16 vCPUs (Intel Xeon).", "r²SCAN single point with band energies, 3 runs (8 atoms, 60 k-points): from 8 s (bands at 76 k-points) to 11 s (bands at 60 k-points) on 4 vCPUs (Intel Xeon), summing to 27 s.", "r²SCAN+SOC single point with band energies (8 atoms, 60 k-points, with a search for the band edges over many further k-points): 10 s on 16 vCPUs (Intel Xeon).", "Together these used 9.1 vCPU-minutes."]}}